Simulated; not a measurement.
{"formula": "C15H9N", "space_group": "Fdd2", "property": "spin–orbit splittings at the band edges", "method": {"name": "r²SCAN with spin–orbit coupling", "program": "dft", "known_error": "In our tests on 11 semiconductors with no atom heavier than tellurium, r²SCAN's split-off energies were typically 5% under the measured ones (in Carrier and Wei, arXiv:cond-mat/0403409), while its gaps are usually too narrow, and its spin splittings have had only one test against measurement (Sakano et al., arXiv:1205.3005)."}, "notes": ["The bands, and so the gap, were made self-consistent with spin–orbit coupling, with no atom moved.", "Coordinates of k are in the reciprocal axes of the conventional cell.", "The remaining notes are on the crystal's structure and ground state.", "In a crystal of molecules, the gap in r²SCAN+rVV10 was typically 35 to 45% narrower than by G₀W₀ in our tests."], "values": {"r²SCAN_gap_without_the_coupling_eV": 2.34, "r²SCAN_gap_with_the_coupling_eV": 2.34, "valence_top_at": "zone-boundary point k = (0, 0, 1)", "conduction_bottom_at": "near k = (0, 0.83, 0)", "valence_spin_splitting_meV": 0, "conduction_spin_splitting_meV": 0}, "structure": {"cell": {"a": 7.525, "b": 17.197, "c": 15.488}, "sites": [["C", "8a", 0, 0, 0], ["C", "8a", 0, 0, 0.0784], ["C", "8a", 0, 0, 0.1696], ["C", "8a", 0, 0, 0.351], ["C", "8a", 0, 0, 0.4426], ["C", "8a", 0, 0, 0.5207], ["C", "8a", 0, 0, 0.9088], ["C", "16b", 0.0174, 0.4301, 0.7158], ["C", "16b", 0.0183, 0.4301, 0.8049], ["C", "16b", 0.0289, 0.0651, 0.7723], ["C", "16b", 0.03, 0.0684, 0.8616], ["H", "8a", 0, 0, 0.5905], ["H", "16b", 0.0312, 0.3757, 0.6814], ["H", "16b", 0.034, 0.3757, 0.8393], ["H", "16b", 0.0536, 0.1232, 0.8941], ["H", "16b", 0.0539, 0.1177, 0.7356], ["N", "8a", 0, 0, 0.7271]], "relaxed_in": "r²SCAN+rVV10", "starting_structure": "a measured one from the Crystallography Open Database"}, "ground_state": {"method": "r²SCAN+rVV10", "program": "dft", "energy_above_hull_meV_per_atom": 345, "magnetic_order": "none"}, "notes_on_the_results": {"notes": ["Without the coupling, neither edge is a threefold level that lies clear of the other bands, so no split-off energy is given.", "Spins at the valence edge: the band's two branches lie within 1 meV of each other. At the zone-boundary point k = (0, 0, 1) the level is fourfold, or nearly, so no one linear coefficient describes it.", "Spins at the conduction edge: the band's two branches lie within 1 meV of each other. The edge lies 0.061 Å⁻¹ from the zone-boundary point k = (0, 1, 0), where time reversal makes them meet, and 1.1 meV lower than the band there. That is more than the splitting, so the edge has been moved by something else, and no linear coefficient describes it.", "The remaining notes are on the crystal's structure and ground state.", "Its volume ends 5% smaller than in the measured structure from which it began. The calculation leaves out thermal and zero-point expansion."]}, "run_times": {"this_property": ["r²SCAN single point (50 atoms, 3×3×3 k-mesh): 15 s on 4 vCPUs (AMD EPYC).", "r²SCAN single point (50 atoms, 96 k-points): 13 s on 16 vCPUs (AMD EPYC).", "r²SCAN single point with band energies, 3 runs (50 atoms, 3×3×3 k-mesh): from 9 s (bands at 8 k-points) to 19 s (bands at 46 k-points) on 16 vCPUs (AMD EPYC), summing to 41 s.", "r²SCAN+SOC single point with band energies (50 atoms, 3×3×3 k-mesh, with a search for the band edges over many further k-points): 54 s on 16 vCPUs (AMD EPYC).", "Together these used 30 vCPU-minutes."]}}